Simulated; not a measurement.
{"formula": "Fe6NiGe", "space_group": "C2/m", "property": "orbital make-up of the electronic states", "method": {"name": "r²SCAN, with Löwdin's projections of the states", "program": "our DFT code", "known_error": "In our tests on 61 crystals, our DFT code and VASP agreed within 0.05 eV on a centre and 1 point on a share nine times in ten, but another choice of orbitals often changes a share by 10 to 60% of itself, and typically moves a centre by 0.1 eV, or by 0.3 for an early metal's d and 0.7 for a metal's p."}, "notes": ["Our DFT code projects the states on free atoms' orbitals, made orthogonal by Löwdin's method, and our own script averages over energy, so counts and shares are approximate.", "A shell's centre is the mean energy of the middle 80% of its filled states, over all its element's atoms, and its marks are the means around their 10% and 90% points. Its count includes its share of the bonds, so a formally empty shell has one too.", "Energies are from the Fermi level, and states are counted down to −12 eV, or −17 for Ge 4s and Ge 4p. A shell may have gaps between its marks, so its centre is a mean and needn't be a level. Weight in a distant band can pull a mark far out, and the centre too.", "Densities of states are of both spins, and are converged to about 5%, except beside narrow peaks and in dips. Those at the Fermi level are averaged over about 0.1 eV, so beside a steep edge they take in its tail.", "The rest of the states lies in shells that aren't named, such as most elements' outer s, or in no orbital, as between the atoms. Most metals' empty p shells aren't projected on, so their neighbours' counts and shares take in part of that weight.", "The remaining notes are on the crystal's structure and ground state.", "r²SCAN puts the magnetic metals Cr, Fe and Co too low in energy beside many of their compounds, so one that has been made can seem unstable, most of all where that element is among its competing phases.", "r²SCAN can give a metal moments that are too large, or that the real one lacks, and can choose the wrong order."], "caution": "The crystal's structure or ground state is in some doubt; see the notes after the results.", "structure": {"cell": {"a": 7.172, "b": 3.968, "c": 7.224, "beta": 112.27}, "sites": [["Fe", "4i", 0.1237, 0, 0.3685], ["Fe", "4i", 0.2468, 0, 0.7457], ["Fe", "4i", 0.3745, 0, 0.1194], ["Ni", "2a", 0, 0, 0], ["Ge", "2d", 0, 0.5, 0.5]], "relaxed_in": "r²SCAN", "starting_structure": "a calculated one from the Alexandria database"}, "values": {"filled_shells": {"Fe 3d": {"electrons_per_atom": 6.8, "centre_eV": -2.87, "lower_mark_eV": -5.0, "upper_mark_eV": -1.1}, "Ni 3d": {"electrons_per_atom": 8.7, "centre_eV": -3.22, "lower_mark_eV": -4.9, "upper_mark_eV": -1.8}, "Ge 4s": {"electrons_per_atom": 1.5, "centre_eV": -10.14, "lower_mark_eV": -11.6, "upper_mark_eV": -4.4}, "Ge 4p": {"electrons_per_atom": 3.4, "centre_eV": -4.68, "lower_mark_eV": -7.0, "upper_mark_eV": -1.4}}, "states_at_the_fermi_level_per_eV_per_atom": 0.74, "mean_states_per_eV_per_atom_in_ranges_from_the_fermi_level": {"−1.5 to 0 eV": 0.79, "−0.3 to 0 eV": 0.61, "0 to 0.3 eV": 1.09, "0 to 1.5 eV": 0.7}, "shares_at_the_fermi_level_percent": {"Fe 3d": 70, "Ni 3d": 14, "Ge 4p": 5, "Ge 4s": 1, "the rest": 11}, "states_at_the_fermi_level_per_eV_per_atom_of_its_element": {"Fe 3d": 0.69, "Ni 3d": 0.8, "Ge 4s": 0.049, "Ge 4p": 0.28}}, "ground_state": {"method": "r²SCAN", "program": "our DFT code", "energy_above_hull_meV_per_atom": 68, "magnetic_order": "ferromagnetic"}, "notes_on_the_results": {"notes": ["Within 1.5 eV of the Fermi level the density of states, per eV and atom and averaged over about 0.1 eV, is highest (1.63) at the lower end of that range. Within 1.5 eV of the Fermi level it is lowest (0.26) at −0.55 eV.", "The remaining notes are on the crystal's structure and ground state.", "Started from a learned potential's guess instead, DFT relaxes the crystal into another form, with space group C2/m and 11.87 Å³ per atom, which is 19 meV per atom lower, and which the energy above the hull doesn't count."]}, "run_times": {"this_property": ["Our DFT code, r²SCAN single point with density of states (8 atoms, 11×11×11 k-mesh, 20×20×20 k-mesh for the density of states, spin-polarised): 6.0 min on 16 vCPUs (Intel Xeon)."]}}